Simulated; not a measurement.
{"formula": "AlSb", "space_group": "F-43m", "property": "a dopant's or impurity's charge states, levels and formation energy", "of": {"defect": "Ti on Al's site"}, "series": ["Guests on Al's site in AlSb (F-43m)", "Ti on Al's site in different crystals"], "results": {"r²SCAN+rVV10": {"method": {"name": "r²SCAN+rVV10 supercell at one k-point, searched from several starting structures in PBEsol, corrected for its size, and set against HSE06's band edges, with the energies of the states that are stable or nearly so from a larger supercell of 128 atoms at four k-points", "program": "VASP 6.6.1 for the supercells and the alignment of the band edges, and our DFT code for the host's permittivities, gap in HSE06 and competing phases, with our own scripts for the search, the relaxations and the size correction", "known_error": "As it's run here, against 45 measured levels of 3d metals on a site (19 in Si or Ge), this method was 0.21 eV off on average, or 17% of the gap (101% at worst), and mostly too high, where guessing mid-gap is 24% off. Any that it didn't find in the gap (8) count as at its edge. That missed our pass mark, since it often mistook the change from one guest to another. As it's run here, 30 levels of 3d metals were 0.19 eV from measured ones on average, or 22% of their mean depth, and mostly too high. Any that it didn't find in the gap (1) count as at its edge. The tests of the method as it's run here weren't blind: the calculation, and our rules for which values count, were refined after results on those cases had been seen, though nothing was fitted to them. With earlier builds and no larger supercell, a blind test passed our mark on 28 levels of Ti to Cu, nearly all in tetrahedral semiconductors, whose depths were 0.18 eV from measured ones on average (21% of the mean depth), though both in gaps of over 3.5 eV were 0.8 eV too high. Formation energies were checked only for 8 interstitial 3d metals in Si, and were 0.43 eV (16%) from measured ones on average, and mostly too low.", "formation_energies": "They are VASP's, all lowered by 0.03 eV, which is our DFT code's difference from it on single points at a charge of 0, each with its own elements. That is because VASP's PAW files here are lighter."}, "values": {"host_band_gap_in_HSE06_eV": 1.76, "stable_charges": [1, 0, -1], "transition_levels": [{"charges": "+1/0", "above_valence_band_eV": 0.51, "below_conduction_band_eV": 1.25}, {"charges": "0/-1", "above_valence_band_eV": 1.1, "below_conduction_band_eV": 0.66}], "formation_energy_with_fermi_level_at_valence_band_top_eV": {"+1": 1.18, "0": 1.69, "-1": 2.79}, "formation_energy_with_fermi_level_in_mid_gap_eV": 1.69, "growth_for_these_energies": {"favours_the_defect": "most", "chemical_potentials_from_elements_at_0_K_eV": {"Ti": -0.98, "Al": -0.28}, "in_equilibrium_with": ["solid TiSb from the Materials Project"]}, "unpaired_electrons": {"+1": 0, "0": 1, "-1": 2}, "capture_of_a_carrier": {"charge_before": -1, "captures": "hole", "zero_phonon_line_eV": 1.1, "relaxation_energy_eV": 0.06, "mean_phonon_energy_meV": null, "huang_rhys_factor": null, "classical_barrier_to_nonradiative_capture_eV": null, "emission_peak_if_radiative_eV": 1.03, "emission_width_at_300_K_eV": 0.14}}, "bader_charges": {"method": "Bader's partition of r²SCAN+rVV10's density in our DFT code, on VASP's structures and spins, in units of e. They are usually much smaller than formal charges.", "by_the_cell's_charge": {"+1": {"guest": 1.38, "atom_that_it_replaces": 1.84, "nearest_neighbours": [{"element": "Sb", "count": 4, "mean_charge": -1.6, "in_the_perfect_crystal": -1.84}]}, "0": {"guest": 1.32, "atom_that_it_replaces": 1.84, "nearest_neighbours": [{"element": "Sb", "count": 4, "mean_charge": -1.71, "in_the_perfect_crystal": -1.84}]}, "−1": {"guest": 1.16, "atom_that_it_replaces": 1.84, "nearest_neighbours": [{"element": "Sb", "count": 4, "mean_charge": -1.79, "in_the_perfect_crystal": -1.84}]}}}, "second_code": {"method": "Our DFT code repeated the stable states in r²SCAN+rVV10 as single points on VASP's structures and spins, with its own PAW files and its own energies of the elements. It then searched each for a lower electronic state, with the spin free and the atoms held. The structures, the band edges, any change in a larger supercell and any hydrogen-like estimate are taken from the first calculation, so those aren't checked.", "levels_above_valence_band": {"(+1/0)": {"VASP_eV": 0.51, "dft_eV": 0.48, "difference_as_percent_of_the_gap": -1.5}, "(0/−1)": {"VASP_eV": 1.1, "dft_eV": 1.1, "difference_as_percent_of_the_gap": 0.3}}, "formation_energy_from_the_elements_in_mid_gap": {"VASP_eV": 1.02, "dft_eV": 1.0, "difference_as_percent": -2.8}, "search_by_charge": {"+1": "It found no state more than 0.05 eV lower.", "0": "It found no state more than 0.05 eV lower.", "−1": "It found no state more than 0.05 eV lower."}}, "g0w0": {"method": "Our DFT code ran G₀W₀ from r²SCAN, without spin–orbit coupling, on the host's own cell, with a k-mesh of 4×4×4, and on the defect's closed shells, with the supercell's 54 sites and one k-point. A closed shell's quasiparticle gives the level with the atoms held, and our own code corrects that for the cell's size, taking its charge as a point. VASP's energy of the relaxation that follows is added where an electron leaves, and subtracted where one arrives. A level that takes several electrons at once is the mean of its steps. These levels weren't converged in the cell's size or checked against measurements, and a d or f level can depend strongly on the functional from which G₀W₀ starts.", "host's_gap_eV": 1.95, "levels": {"(+1/0)": {"r²SCAN+rVV10's_level_as_percent_of_HSE06's_gap": 29, "G₀W₀'s_level_above_its_valence_band_eV": 0.71, "as_percent_of_its_gap": 37, "steps": [{"from_charge": 1, "to_charge": 0, "G₀W₀'s_level_with_the_atoms_held_eV": 0.79, "r²SCAN+rVV10's_relaxation_energy_eV": 0.08}]}}}}, "HSE06": {"method": {"name": "HSE06 supercell at one k-point, with the atoms relaxed from where r²SCAN+rVV10 left them after a search in PBEsol, and corrected for its size, with r²SCAN+rVV10's changes of energy in a larger supercell of 128 atoms at four k-points", "program": "Our DFT code, after the semilocal runs in VASP 6.6.1, with our own scripts for the search, the relaxations and the size correction", "known_error": "As it's run here, against 45 measured levels of 3d metals on a site (19 in Si or Ge), this method was 0.18 eV off on average, or 16% of the gap (101% at worst), where guessing mid-gap is 24% off. Any that it didn't find in the gap (7) count as at its edge. That missed our pass mark, since it often mistook the change from one guest to another. As it's run here, 30 levels of 3d metals were 0.18 eV from measured ones on average, or 21% of their mean depth. Any that it didn't find in the gap (5) count as at its edge. The tests of the method as it's run here weren't blind: the calculation, and our rules for which values count, were refined after results on those cases had been seen, though nothing was fitted to them."}, "values": {"host_band_gap_eV": 1.76, "stable_charges": [1, 0, -1], "transition_levels": [{"charges": "+1/0", "above_valence_band_eV": 0.07, "below_conduction_band_eV": 1.68}, {"charges": "0/-1", "above_valence_band_eV": 0.94, "below_conduction_band_eV": 0.81}], "capture_of_a_carrier": {"charge_before": -1, "captures": "hole", "zero_phonon_line_eV": 0.94, "relaxation_energy_eV": 0.09, "mean_phonon_energy_meV": null, "huang_rhys_factor": null, "classical_barrier_to_nonradiative_capture_eV": null, "emission_peak_if_radiative_eV": 0.86, "emission_width_at_300_K_eV": 0.16}}}, "DD-RSH-CAM": {"method": {"name": "DD-RSH-CAM supercell at one k-point, with the atoms relaxed from where r²SCAN+rVV10 left them after a search in PBEsol, and corrected for its size, with r²SCAN+rVV10's changes of energy in a larger supercell of 128 atoms at four k-points", "program": "Our DFT code, after the semilocal runs in VASP 6.6.1, with our own scripts for the search, the relaxations and the size correction", "known_error": "As it's run here, against 42 measured levels of 3d metals on a site (19 in Si or Ge), this method was 0.23 eV off on average, or 19% of the gap (89% at worst), where guessing mid-gap is 24% off. Any that it didn't find in the gap (7) count as at its edge. That missed our pass mark, since it often mistook the change from one guest to another. It gave no value for 3 more. As it's run here, 27 levels of 3d metals were 0.44 eV from measured ones on average, or 51% of their mean depth. We count that as a miss. Any that it didn't find in the gap (7) count as at its edge. It gave no value for 3 more, which may be the harder ones. The tests of the method as it's run here weren't blind: the calculation, and our rules for which values count, were refined after results on those cases had been seen, though nothing was fitted to them."}, "values": {"host_band_gap_eV": 1.79, "stable_charges": [0, -1], "transition_levels": [{"charges": "0/-1", "above_valence_band_eV": 0.83, "below_conduction_band_eV": 0.96}], "capture_of_a_carrier": {"check_of_the_relaxation_energy": {"method": "r²SCAN+rVV10 in VASP, on its own structures, corrected for each cell's size", "in_the_first_supercell_at_one_k_point_eV": 0.09, "in_128_atoms_with_four_k_points_eV": 0.08}, "charge_before": 0, "captures": "electron", "zero_phonon_line_eV": 0.96, "relaxation_energy_eV": 0.1, "mean_phonon_energy_meV": null, "huang_rhys_factor": null, "classical_barrier_to_nonradiative_capture_eV": null, "emission_peak_if_radiative_eV": 0.86, "emission_width_at_300_K_eV": 0.17}}}}, "agreement": "The functionals r²SCAN+rVV10, HSE06 and DD-RSH-CAM agree that this defect can turn negative (an acceptor level), but not on whether it can also turn positive (a donor level): in r²SCAN+rVV10 and HSE06 it is stable at a charge of +1, 0 and −1; in DD-RSH-CAM at 0 and −1. A level counts here however deep it is, and needn't dope the crystal. Of the levels that can be compared, (+1/0) differs most: r²SCAN+rVV10 and HSE06 put it 29% and 4% of the way up their gaps, and differ by 25% of the gap. These results aren't independent: the hybrids start from r²SCAN+rVV10's structures and spins, or from each other's, and try no other charge, and r²SCAN+rVV10 takes HSE06's band edges.", "formation_energy_from_the_elements_in_mid_gap": {"about": "The guest comes from its element at 0 K, and any atom that it replaces returns to its own, so no compound limits their chemical potentials. The Fermi level is in the middle of HSE06's gap, and each method has its own lowest charge there. The elements have r²SCAN's structures and magnetic orders in each method, but for weak moments and moves worth under 0.05 eV, and any change that r²SCAN found in a larger supercell is added in each. Unless it's noted otherwise, the r²SCAN and rev-vdW-DF2 values are VASP's, shifted by our DFT code's difference from it on single points in r²SCAN. The HSE06 value comes from the same code and supercells as its levels, with no dispersion forces. The rev-vdW-DF2 value comes from single points in VASP on r²SCAN's structures and spins, at each charge within 0.5 eV of the lowest in r²SCAN. HSE06's and rev-vdW-DF2's formation energies haven't been checked against measurements. HSE06's value rests on elemental Ti, and a hybrid is poorly suited to a metal with partly filled d bands.", "r²SCAN+rVV10": {"program": "VASP, shifted towards our DFT code", "charge": 0, "energy_eV": 1.0}, "HSE06": {"program": "our DFT code", "charge": 0, "energy_eV": 0.82, "by_charge_with_fermi_level_at_valence_band_top_eV": {"+1": 0.75, "0": 0.82, "−1": 1.76}}, "rev-vdW-DF2": {"program": "VASP, shifted towards our DFT code", "charge": 0, "energy_eV": 1.28}, "agreement": {"on_the_sign": "they agree", "spread_eV": 0.46, "spread_as_percent_of_the_mean_size": 45}}, "explaining_quantities": {"about": "These are for the first supercell, and the charges that came out stable, except those whose energy is only an estimate. Each functional relaxes from the last one's structure, and stops once it's predicted to gain under 8 meV more (16 in r²SCAN, after its first step), so distances may be a few hundredths of an Å off its own minimum, or still the last one's. One k-point can split bonds that should be equal, by as much as 6% for a soft centre in a narrow gap, and so a splitting of that size doesn't show a real distortion. A guest's move off its site may be false too. Orbitals are Kohn–Sham ones at the supercell's one k-point, which misses the band edges, and count from that functional's own valence-band top with no correction for the cell's charge, so they aren't transition levels. The nearest atoms needn't all be bonded.", "host_band_edges_on_r²SCAN+rVV10's_structure_with_the_mean_potentials_aligned": {"r²SCAN+rVV10": {"valence_band_top_eV": 0.0, "conduction_band_bottom_eV": 1.42}, "HSE06": {"valence_band_top_eV": -0.26, "conduction_band_bottom_eV": 1.49}}, "host_static_permittivity_in_r²SCAN_principal_values": [11.5, 11.5, 11.5], "r²SCAN+rVV10": {"moments_and_shares": "within VASP's atomic spheres", "nearest_atoms_of_the_replaced_atom_Å": {"Sb": [2.67, 2.67, 2.67, 2.67]}, "by_charge": {"+1": {"nearest_atoms_Å": {"Sb": [2.71, 2.71, 2.71, 2.71]}, "guest_off_its_site_Å": 0.11, "largest_move_of_a_host_atom_Å": 0.11, "the_cell's_moment_μB": 0, "highest_filled_orbital": {"eV": -0.22, "percent_on_the_guest": 8}, "lowest_empty_orbital": {"eV": 0.61, "percent_on_the_guest": 90}}, "0": {"nearest_atoms_Å": {"Sb": [2.71, 2.71, 2.73, 2.73]}, "guest_off_its_site_Å": 0.12, "largest_move_of_a_host_atom_Å": 0.12, "the_cell's_moment_μB": 1, "moment_on_the_guest_μB": 0.95, "highest_filled_orbital": {"eV": 0.27, "percent_on_the_guest": 88}, "lowest_empty_orbital": {"eV": 0.82, "percent_on_the_guest": 90}}, "-1": {"nearest_atoms_Å": {"Sb": [2.72, 2.72, 2.74, 2.74]}, "guest_off_its_site_Å": 0.03, "largest_move_of_a_host_atom_Å": 0.07, "the_cell's_moment_μB": 2, "moment_on_the_guest_μB": 1.5, "highest_filled_orbital": {"eV": 0.82, "percent_on_the_guest": 89}, "lowest_empty_orbital": {"eV": 1.73, "percent_on_the_guest": 43}}}}, "HSE06": {"moments_and_shares": "Hirshfeld's and Voronoi's, in our DFT code", "nearest_atoms_of_the_replaced_atom_Å": {"Sb": [2.67, 2.67, 2.67, 2.67]}, "by_charge": {"+1": {"nearest_atoms_Å": {"Sb": [2.69, 2.69, 2.69, 2.69]}, "guest_off_its_site_Å": 0.1, "largest_move_of_a_host_atom_Å": 0.08, "the_cell's_moment_μB": 0, "highest_filled_orbital": {"eV": -0.28, "percent_on_the_guest": 4}, "lowest_empty_orbital": {"eV": 1.2, "percent_on_the_guest": 68}}, "0": {"nearest_atoms_Å": {"Sb": [2.72, 2.72, 2.74, 2.74]}, "guest_off_its_site_Å": 0.12, "largest_move_of_a_host_atom_Å": 0.12, "the_cell's_moment_μB": 1, "moment_on_the_guest_μB": 1.01, "highest_filled_orbital": {"eV": -0.2, "percent_on_the_guest": 3}, "lowest_empty_orbital": {"eV": 1.52, "percent_on_the_guest": 66}}, "-1": {"nearest_atoms_Å": {"Sb": [2.74, 2.74, 2.75, 2.76]}, "guest_off_its_site_Å": 0.04, "largest_move_of_a_host_atom_Å": 0.09, "the_cell's_moment_μB": 2, "moment_on_the_guest_μB": 1.7, "highest_filled_orbital": {"eV": 0.3, "percent_on_the_guest": 72}, "lowest_empty_orbital": {"eV": 2.11, "percent_on_the_guest": 2}}}}, "DD-RSH-CAM": {"moments_and_shares": "Hirshfeld's and Voronoi's, in our DFT code", "nearest_atoms_of_the_replaced_atom_Å": {"Sb": [2.67, 2.67, 2.67, 2.67]}, "by_charge": {"0": {"nearest_atoms_Å": {"Sb": [2.73, 2.73, 2.75, 2.76]}, "guest_off_its_site_Å": 0.13, "largest_move_of_a_host_atom_Å": 0.13, "the_cell's_moment_μB": 1, "moment_on_the_guest_μB": 1.05, "highest_filled_orbital": {"eV": -0.19, "percent_on_the_guest": 3}, "lowest_empty_orbital": {"eV": 1.73, "percent_on_the_guest": 56}}, "-1": {"nearest_atoms_Å": {"Sb": [2.76, 2.76, 2.77, 2.78]}, "guest_off_its_site_Å": 0.04, "largest_move_of_a_host_atom_Å": 0.12, "the_cell's_moment_μB": 2, "moment_on_the_guest_μB": 1.76, "highest_filled_orbital": {"eV": -0.08, "percent_on_the_guest": 5}, "lowest_empty_orbital": {"eV": 2.14, "percent_on_the_guest": 2}}}}}, "structure": {"host": {"relaxed_in": "r²SCAN+rVV10", "relaxed_by": "our DFT code", "cell": {"a": 6.158}, "sites": [["Al", "4a", 0, 0, 0], ["Sb", "4c", 0.25, 0.25, 0.25]], "starting_structure": "a measured one from the Crystallography Open Database"}, "defect_in_r²SCAN+rVV10": {"supercell_vectors_Å": [[9.237, 0.0, -9.237], [0.0, 9.237, -9.237], [9.237, 9.237, 0.0]], "the_16_nearest_atoms_from_the_guest_by_charge_Å": {"+1": [["Sb", 1.53, 1.64, 1.52], ["Sb", -1.59, -1.48, 1.62], ["Sb", -1.51, 1.66, -1.51], ["Sb", 1.62, -1.48, -1.58], ["Al", -3.1, -3.0, -0.01], ["Al", 0.0, -3.0, -3.1], ["Al", 0.03, -3.0, 3.13], ["Al", 3.13, -3.0, 0.04], ["Al", -3.08, 0.11, -3.08], ["Al", 3.1, 0.11, 3.1], ["Al", 3.12, 0.15, -3.1], ["Al", -3.1, 0.15, 3.13], ["Al", 0.04, 3.2, -3.07], ["Al", -3.08, 3.2, 0.04], ["Al", -0.01, 3.19, 3.09], ["Al", 3.1, 3.2, -0.02]], "0": [["Sb", -1.6, -1.47, 1.63], ["Sb", 1.63, -1.47, -1.59], ["Sb", -1.54, 1.66, -1.53], ["Sb", 1.55, 1.64, 1.54], ["Al", 0.02, -2.98, -3.09], ["Al", -3.1, -2.98, 0.01], ["Al", 0.02, -2.98, 3.12], ["Al", 3.12, -2.98, 0.02], ["Al", -3.08, 0.14, -3.07], ["Al", 3.1, 0.14, 3.1], ["Al", 3.12, 0.14, -3.09], ["Al", -3.09, 0.14, 3.12], ["Al", 0.02, 3.2, -3.05], ["Al", -3.06, 3.2, 0.02], ["Al", 3.08, 3.19, 0.01], ["Al", 0.01, 3.19, 3.08]], "-1": [["Sb", -1.57, -1.55, 1.58], ["Sb", 1.58, -1.55, -1.57], ["Sb", -1.56, 1.61, -1.56], ["Sb", 1.57, 1.61, 1.57], ["Al", -3.08, -3.06, 0.02], ["Al", 0.03, -3.06, -3.08], ["Al", 3.09, -3.06, -0.01], ["Al", -0.01, -3.06, 3.09], ["Al", -3.07, 0.06, -3.08], ["Al", 3.08, 0.01, -3.08], ["Al", -3.08, 0.01, 3.08], ["Al", 3.08, 0.07, 3.08], ["Al", -0.01, 3.11, -3.07], ["Al", 0.02, 3.11, 3.08], ["Al", -3.08, 3.12, -0.01], ["Al", 3.08, 3.11, 0.02]]}}}, "notes": {"on all the methods": ["Charges from +1 to −3 were calculated, in a supercell of 54 atoms whose images lie 13.1 Å apart. There, at one mean-value k-point, away from Γ, VASP relaxed 30 defect structures with PBEsol, and then, with r²SCAN+rVV10, the best at each charge that the defect held. A relaxation stops, often at its first step in the second functional, once it is predicted to gain under 4 meV more in the first or 8 meV in the second (16 after its first step), and that gain is counted. One that runs out of steps may have up to 50 meV left. The size correction (after Kumagai and Oba) uses a static permittivity of 11.5. Of the structures in PBEsol, 12 began from random distortions, at charges of +1, 0 and −1. Where PBEsol left other forms near the best there, the lowest few were relaxed in r²SCAN+rVV10 too. That stage found no clearly lower state that is counted.", "Only the nearest neighbours are listed, so longer bonds may be left out.", "Every value leaves out spin–orbit coupling, which in r²SCAN+rVV10 narrows the host's gap by 0.21 eV (14%).", "The host was relaxed with its symmetry kept. On a coarser k-mesh that both codes took, VASP's gap with the supercell's PAW files differs from our DFT code's in HSE06 by +0.052 eV (+3.0%), and in DD-RSH-CAM by +0.204 eV (+11.4%). The conduction-band bottom is set by our DFT code's gap, so depths below it from VASP's cells would change by as much against VASP's own.", "DD-RSH-CAM's share of exact exchange comes from the electronic permittivity in r²SCAN, and wasn't made self-consistent. Fitted to the screening in the random-phase approximation on r²SCAN's bands, its inverse range is 1.14 Å⁻¹.", "The search can still miss a lower structure. In 91 settled defects of a random sample, twelve further random starting structures at each charge that they held lowered the least energy at some Fermi level by over 0.1 eV in 11, in r²SCAN's first supercell. The median of those falls was 0.4 eV (17% of the gap), and the largest 1.9 eV. Counting unstable charges too, 27 of 424 states fell by over 0.1 eV. This record's values include no such further random structures.", "To scale any error here, 0.1 eV is 5.7% of this crystal's gap in HSE06. The tests and other runs of ours that the methods' notes cite mostly used earlier builds of the programs."], "on r²SCAN+rVV10": ["Aligned by the mean electrostatic potential, HSE06's valence-band top lies 0.26 eV below r²SCAN+rVV10's, and its conduction-band bottom 0.07 eV above r²SCAN+rVV10's, whose gap is 1.42 eV with the supercell's settings. Unless it is said below, a deep level stays put while those edges move, so its depth changes by that edge's shift.", "With r²SCAN+rVV10, VASP also relaxed the states that are stable or nearly so in a larger supercell, of 128 atoms whose images lie 17.4 Å apart, and corrected them likewise. That changed their energies by +0.01 eV at +1, +0.01 eV at 0 and −0.03 eV at −1. In that cell they and the perfect crystal were last relaxed with four k-points in place of one, which by itself changed their energies by up to 0.02 eV. The results include those changes, while the structures and the relaxation that follows a capture are the first cell's. Any other charge takes the change of the nearest one that was repeated. Counting from the valence-band top, the first cell alone gave (+1/0) at 0.51 eV; (0/−1) at 1.13 eV.", "At a charge of +1, it has 4 Sb at 2.71 Å, where Al had 4 Sb at 2.67 Å. At a charge of 0, with one unpaired electron and 87% of the atoms' spin on one Ti, it has 4 Sb at 2.72 Å, where Al had 4 Sb at 2.67 Å. At a charge of −1, with two unpaired electrons and 89% of the atoms' spin on one Ti, it has 4 Sb at 2.73 Å, where Al had 4 Sb at 2.67 Å.", "At a charge of −1 the defect can capture a hole from the valence-band top, which frees 1.10 eV. The atoms then move, by 1.7 amu^½ Å in mass-weighted distance, and give 0.06 eV to phonons, so the emission peaks at 1.03 eV. They relax too little within the cell for the phonons' energy to be told from noise, but by a classical estimate the band is 0.14 eV wide at half its height at 300 K. As it came, that energy is 37 meV, for a Huang–Rhys factor of 1.7, which is only for information. The two states' parabolas cross 4.1 eV up, which is the classical barrier to capture without light. Any error in HSE06's gap passes into these energies. This isn't the light of a transition within Ti's own d or f shells, which wasn't calculated. With so little relaxation the barrier can't be told from noise either. In our tests of an earlier version of this method in GaN, emission peaks were 0.15 to 0.9 eV too low, or 4 to 26% of its gap. This capture's relaxation rests on one k-point in the first supercell, and has no usable check on more. ", "Where Ti has a partly filled d or f shell, its levels are less sure, since r²SCAN misplaces such a shell.", "No formation energy is given at a charge of −3, where the spin that lay lowest in PBEsol had some of its charge in a band, so that the one that was kept may be an excited state.", "The chemical potentials rest on energies at 0 K in r²SCAN+rVV10, by our DFT code, of the elements, the host and any competing phases, each relaxed within its symmetry and searched for lower magnetic states in small cells. Those phases were picked from lists of known and predicted crystals by earlier calculations and learned potentials' estimates, so one may have been missed. Unmeasured cells that seem to be only the host with a little of the guest weren't counted.", "The formation energy depends only on the difference between the two chemical potentials, and other pairs may give the same."], "on HSE06": ["Our DFT code then relaxed the perfect cell and five of the defect's structures in HSE06, on the same lattice but without dispersion forces. The perfect cell's atoms hardly moved. The valence-band top is the perfect cell's highest level, moved by HSE06's step from its k-point to the true top, and the gap of 1.8 eV is HSE06's by our DFT code.", "At each structure's end our DFT code searched for a lower electronic state, with the net spin free. The atoms were held in that search, so it can miss a state that is lower only once they have moved. At a charge of −3 it found a state 0.81 eV lower, with a net moment of 2.0 μB, which isn't counted, since a carrier is in a band or a wide orbital there, which gains too much by exchange with itself in so small a cell.", "With r²SCAN+rVV10, VASP also relaxed the states that are stable or nearly so in a larger supercell, of 128 atoms whose images lie 17.4 Å apart, and corrected them likewise. That changed their energies by +0.01 eV at +1, +0.01 eV at 0 and −0.03 eV at −1. In that cell they and the perfect crystal were last relaxed with four k-points in place of one, which by itself changed their energies by up to 0.02 eV. HSE06 wasn't run in that cell, and its energies at those charges are given the same changes. Any other charge takes the change of the nearest one that was repeated.", "As the Fermi level rises through the gap, the defect's charge goes from +1 to 0, then −1. (+1/0) lies 0.07 eV above the valence-band top and 1.68 eV below the conduction-band bottom. (0/−1) lies 0.94 eV above the valence-band top and 0.81 eV below the conduction-band bottom.", "Counting from the valence-band top, the study from r²SCAN+rVV10's energies, in the same gap, has (+1/0) at 0.51 eV; (0/−1) at 1.10 eV.", "At a charge of +1, it has 4 Sb at 2.69 Å, where Al had 4 Sb at 2.67 Å. At a charge of 0, with one unpaired electron and 93% of the atoms' spin on one Ti, it has 4 Sb at 2.73 Å, where Al had 4 Sb at 2.67 Å. At a charge of −1, with two unpaired electrons and 85% of the atoms' spin on one Ti, it has 4 Sb at 2.74 Å, where Al had 4 Sb at 2.67 Å.", "The defect's own relaxation in HSE06 gained 0.01 eV at +1, 0.01 eV at 0, 0.01 eV at −1 and 0.08 eV at −3.", "At a charge of −1 the defect can capture a hole from the valence-band top, which frees 0.94 eV. The atoms then move, by 1.5 amu^½ Å in mass-weighted distance, and give 0.09 eV to phonons, so the emission peaks at 0.86 eV. They relax too little within the cell for the phonons' energy to be told from noise, but by a classical estimate the band is 0.16 eV wide at half its height at 300 K. As it came, that energy is 36 meV, for a Huang–Rhys factor of 2.4, which is only for information. The two states' parabolas cross 2.1 eV up, which is the classical barrier to capture without light. Any error in HSE06's gap passes into these energies. This isn't the light of a transition within Ti's own d or f shells, which wasn't calculated. With so little relaxation the barrier can't be told from noise either. This hybrid's light, as it's calculated here, wasn't checked against measurement. This capture's relaxation rests on one k-point in the first supercell, and has no usable check on more. ", "Where Ti has a partly filled d or f shell, its levels are less sure, since its starting structures and spins come from semilocal functionals, and a hybrid too can misplace such a shell.", "The level (+1/0) lies so near the valence-band top that the charge +1 may not be stable."], "on DD-RSH-CAM": ["Our DFT code then relaxed the perfect cell and five of the defect's structures in DD-RSH-CAM, on the same lattice but without dispersion forces. The perfect cell's atoms hardly moved. The valence-band top is the perfect cell's highest level, moved by DD-RSH-CAM's step from its k-point to the true top, and the gap of 1.8 eV is DD-RSH-CAM's by our DFT code. DD-RSH-CAM's share of exact exchange falls from 100% at short range to 10% at long range, which is the inverse of the crystal's electronic permittivity, and is half way between at 0.4 Å.", "At each structure's end our DFT code searched for a lower electronic state, with the net spin free. The atoms were held in that search, so it can miss a state that is lower only once they have moved. For the states that count it found none more than 0.03 eV lower.", "With r²SCAN+rVV10, VASP also relaxed the states that are stable or nearly so in a larger supercell, of 128 atoms whose images lie 17.4 Å apart, and corrected them likewise. That changed their energies by +0.01 eV at +1, +0.01 eV at 0 and −0.03 eV at −1. In that cell they and the perfect crystal were last relaxed with four k-points in place of one, which by itself changed their energies by up to 0.02 eV. DD-RSH-CAM wasn't run in that cell, and its energies at those charges are given the same changes. Any other charge takes the change of the nearest one that was repeated.", "As the Fermi level rises through the gap, the defect's charge goes from 0 to −1. (0/−1) lies 0.83 eV above the valence-band top and 0.96 eV below the conduction-band bottom. No positive state was found to be stable in the gap (though the crossing (+1/0) lies only 0.16 eV inside the valence band).", "Counting from the valence-band top, the study from r²SCAN+rVV10's energies, in HSE06's gap of 1.8 eV, has (+1/0) at 0.51 eV; (0/−1) at 1.10 eV. That puts (+1/0) 1.25 eV and (0/−1) 0.66 eV below HSE06's conduction-band bottom.", "At a charge of 0, with one unpaired electron and 93% of the atoms' spin on one Ti, it has 4 Sb at 2.73 to 2.76 Å, where Al had 4 Sb at 2.67 Å. At a charge of −1, with two unpaired electrons and 88% of the atoms' spin on one Ti, it has 4 Sb at 2.77 Å, where Al had 4 Sb at 2.67 Å.", "In DD-RSH-CAM some of the charge is in a band at a charge of −3, so that state is left out.", "The defect's own relaxation in DD-RSH-CAM gained 0.01 eV at +1, 0.01 eV at 0 and 0.02 eV at −1.", "At a charge of 0 the defect can capture an electron from the conduction-band bottom, which frees 0.96 eV. The atoms then move, by 1.6 amu^½ Å in mass-weighted distance, and give 0.10 eV to phonons, so the emission peaks at 0.86 eV. Of that relaxation, 0.02 eV is the correction for the cell's size, mostly for the ions' polarisation beyond it. The motion and its forces are only those within the cell. They relax too little within the cell for the phonons' energy to be told from noise, but by a classical estimate the band is 0.17 eV wide at half its height at 300 K. As it came, that energy is 34 meV, for a Huang–Rhys factor of 2.9, which is only for information. The two states' parabolas cross 1.9 eV up, which is the classical barrier to capture without light. Any error in DD-RSH-CAM's gap passes into these energies. This isn't the light of a transition within Ti's own d or f shells, which wasn't calculated. With so little relaxation the barrier can't be told from noise either. This hybrid's light, as it's calculated here, wasn't checked against measurement.", "Where Ti has a partly filled d or f shell, its levels are less sure, since its starting structures and spins come from semilocal functionals, and a hybrid too can misplace such a shell."]}, "run_times": ["HSE06 single point, with a search for lower states, in our DFT code, 2 runs (54 atoms): 14 to 19 s each on one H200.", "HSE06 relaxation, with a search for lower states, in our DFT code, 6 runs (54 atoms): 13 to 34 s each on one H200.", "HSE06 band edges of the host in our DFT code (2 atoms): 6 s on 16 vCPUs (AMD EPYC).", "DD-RSH-CAM single point, with a search for lower states, in our DFT code, 2 runs (54 atoms): 16 to 24 s each on one H200.", "DD-RSH-CAM relaxation, with a search for lower states, in our DFT code, 6 runs (54 atoms): 10 to 42 s each on one H200.", "DD-RSH-CAM band edges of the host in our DFT code (2 atoms): 7 s on 16 vCPUs (AMD EPYC).", "HSE06 single point of a reference in our DFT code, 2 runs (1 to 2 atoms): 9 to 21 s each on 8 vCPUs (AMD EPYC).", "r²SCAN+rVV10 single point, with a search for lower states, in our DFT code, 4 runs (54 atoms): 49 to 228 s each on 8 vCPUs (AMD EPYC, Intel Xeon).", "r²SCAN+rVV10 single point of a reference in our DFT code, 2 runs (1 to 2 atoms): 4 to 5 s each on 8 vCPUs (AMD EPYC).", "G₀W₀ of the host in our DFT code (2 atoms): 7 s on 16 vCPUs (Intel Xeon).", "G₀W₀ of a doped supercell in our DFT code (54 atoms): 85 s on 16 vCPUs (Intel Xeon)."]}